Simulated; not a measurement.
{"formula": "Sc5MgRh6", "space_group": "Immm", "property": "orbital make-up of the electronic states", "method": {"name": "r²SCAN, with Löwdin's projections of the states", "program": "our DFT code", "known_error": "In our tests on 61 crystals, our DFT code and VASP agreed within 0.05 eV on a centre and 1 point on a share nine times in ten, but another choice of orbitals often changes a share by 10 to 60% of itself, and typically moves a centre by 0.1 eV, or by 0.3 for an early metal's d and 0.7 for a metal's p."}, "notes": ["Our DFT code projects the states on free atoms' orbitals, made orthogonal by Löwdin's method, and our own script averages over energy, so counts and shares are approximate.", "A shell's centre is the mean energy of the middle 80% of its filled states, over all its element's atoms, and its marks are the means around their 10% and 90% points. Its count includes its share of the bonds, so a formally empty shell has one too.", "Energies are from the Fermi level, and states are counted down to −12 eV, or −17 for Sc 3d. A shell may have gaps between its marks, so its centre is a mean and needn't be a level. Weight in a distant band can pull a mark far out, and the centre too.", "Densities of states are of both spins, and are converged to about 5%, except beside narrow peaks and in dips. Those at the Fermi level are averaged over about 0.1 eV, so beside a steep edge they take in its tail.", "The rest of the states lies in shells that aren't named, such as most elements' outer s, or in no orbital, as between the atoms. Most metals' empty p shells aren't projected on, so their neighbours' counts and shares take in part of that weight.", "The d shell of Sc is wide enough to take in part of the neighbours' states, so its weight in the filled states and at the Fermi level can be too high."], "structure": {"cell": {"a": 4.507, "b": 6.391, "c": 13.501}, "sites": [["Sc", "2a", 0, 0, 0], ["Sc", "4i", 0, 0, 0.3393], ["Sc", "4j", 0.5, 0, 0.1684], ["Mg", "2d", 0.5, 0, 0.5], ["Rh", "4h", 0, 0.2547, 0.5], ["Rh", "8l", 0, 0.2482, 0.1676]], "relaxed_in": "r²SCAN", "starting_structure": "a calculated one from the Alexandria database"}, "values": {"filled_shells": {"Sc 3d": {"electrons_per_atom": 1.8, "centre_eV": -2.58, "lower_mark_eV": -4.1, "upper_mark_eV": -0.6}, "Rh 4d": {"electrons_per_atom": 8.5, "centre_eV": -2.67, "lower_mark_eV": -3.9, "upper_mark_eV": -1.5}}, "states_at_the_fermi_level_per_eV_per_atom": 0.26, "mean_states_per_eV_per_atom_in_ranges_from_the_fermi_level": {"−1.5 to 0 eV": 0.49, "−0.3 to 0 eV": 0.3, "0 to 0.3 eV": 0.24, "0 to 1.5 eV": 0.53}, "shares_at_the_fermi_level_percent": {"Sc 3d": 43, "Rh 4d": 22, "the rest": 35}, "states_at_the_fermi_level_per_eV_per_atom_of_its_element": {"Sc 3d": 0.27, "Rh 4d": 0.11}}, "ground_state": {"method": "r²SCAN", "program": "our DFT code", "energy_above_hull_meV_per_atom": 0, "magnetic_order": "none"}, "notes_on_the_results": {"notes": ["Within 1.5 eV of the Fermi level the density of states, per eV and atom and averaged over about 0.1 eV, is highest (1.23) at the lower end of that range. Within 1.5 eV of the Fermi level it is lowest (0.23) at +0.25 eV."]}, "run_times": {"this_property": ["Our DFT code, r²SCAN single point with density of states (12 atoms, 8×8×8 k-mesh, 15×15×15 k-mesh for the density of states): 54 s on 16 vCPUs (AMD EPYC)."]}}